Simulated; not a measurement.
{"formula": "Cs2PbTa6Cl18", "space_group": "R-3", "property": "Bader charges", "method": {"name": "r²SCAN, with Bader's analysis of the density", "program": "our DFT code", "known_error": "In our tests on over 100 crystals, our DFT code's and VASP's mean charges of an element differed by 0.01 e in the median, and by about 0.3 e at most, in perchlorates, where our DFT code's match a calculation with all the electrons."}, "notes": ["Sites are numbered by element in the order of the structure's list, and are given only where an element's atoms differ by 0.05 e or more.", "A Bader charge is not an oxidation state: in a salt it's usually smaller, and in an alloy it also counts how the atoms share the space.", "Our own script averages the atoms' charges, and gives any maximum of the density on a bond between two like atoms of a non-metal or metalloid to those atoms.", "The values leave out spin–orbit coupling.", "The remaining notes are on the crystal's structure and ground state.", "Without spin–orbit coupling, the gap in r²SCAN of a compound of Pb, Bi or Po can be far wider than the real one, as it is in PbTe and Bi₂Te₃.", "With spin–orbit coupling a gap in r²SCAN is usually too narrow, so it needn't be nearer the real one than the gap without."], "structure": {"cell": {"a": 9.58, "c": 26.344}, "sites": [["Cs", "6c", 0, 0, 0.276], ["Pb", "3a", 0, 0, 0], ["Ta", "18f", 0.036, 0.1891, 0.5446], ["Cl", "18f", 0.0196, 0.2578, 0.936], ["Cl", "18f", 0.0426, 0.2263, 0.3932], ["Cl", "18f", 0.0637, 0.259, 0.1661]], "relaxed_in": "r²SCAN", "starting_structure": "a measured one from the Crystallography Open Database"}, "values": {"mean_charges_e": {"Cs": 0.89, "Pb": 1.38, "Ta": 1.44, "Cl": -0.65}, "charges_of_unlike_sites_e": {"Cl1": -0.7, "Cl2": -0.64, "Cl3": -0.62}, "mean_basin_volumes_Å3": {"Cs": 37.1, "Pb": 24.9, "Ta": 13.8, "Cl": 28.6}}, "ground_state": {"method": "r²SCAN", "program": "our DFT code", "energy_above_hull_meV_per_atom": 0, "magnetic_order": "none"}, "run_times": {"this_property": ["Our DFT code, r²SCAN single point with Bader charges (27 atoms, 4×4×4 k-mesh): 17 s on 16 vCPUs (AMD EPYC)."]}}